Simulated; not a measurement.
{"material": "amorphous Ge₄₉Sb₁₉Te₃₂", "nominal_atomic_percent": {"Ge": 49.0, "Sb": 19.0, "Te": 32.0}, "how_its_cells_were_made": "A learned potential (a NEP) cooled 6 melts of about 100 atoms (starting temperature 1200 K) at 0.7 K/ps, under 0.3 GPa, and another, PET-MAD, annealed them. VASP, in r²SCAN+rVV10 without spin, then relaxed each glass's atoms and volume at 0 K. The melts were cooled under a load, which was chosen to bring six trial glasses near their measured densities. So fast a quench leaves more disorder than a real glass has, and the composition may really crystallise or unmix.", "cell": "Number 2 of 6. One cell's values scatter about the glass's.", "atoms_in_the_cell": {"Ge": 51, "Sb": 20, "Te": 33}, "structure": {"method": "A learned potential's quench, last relaxed in r²SCAN+rVV10 by our DFT code.", "cubic_cell_side_angstrom": 14.585, "positions_angstrom": {"Ge": [[7.16, 6.11, 10.19], [8.48, 2.43, 7.21], [4.92, 13.72, 11.05], [8.44, 10.8, 9.8], [3.73, 12.87, 6.86], [13.93, 11.67, 7.82], [6.18, 12.88, 7.2], [4.2, 14.16, 3.43], [11.67, 4.47, 13.44], [13.99, 12.5, 0.94], [0.61, 7.71, 4.13], [5.31, 12.68, 1.78], [7.05, 11.17, 2.72], [0.86, 1.71, 12.88], [4.86, 0.52, 13.07], [8.72, 6.43, 8.18], [7.61, 8.13, 4.76], [4.38, 7.74, 2.39], [10.21, 8.41, 7.37], [8.73, 9.89, 6.02], [2.52, 0.17, 7.87], [13.81, 1.16, 9.47], [9.0, 11.74, 4.24], [0.37, 14.22, 5.24], [9.38, 0.36, 6.26], [7.09, 10.6, 7.73], [6.4, 14.21, 0.16], [6.06, 7.27, 13.68], [5.63, 8.1, 10.23], [0.41, 7.92, 9.21], [6.59, 14.18, 9.28], [14.07, 3.65, 13.74], [11.97, 7.52, 5.72], [2.6, 0.39, 14.16], [3.4, 7.39, 11.02], [2.41, 2.49, 11.13], [6.29, 0.68, 4.14], [10.64, 9.54, 9.51], [12.91, 4.29, 4.36], [2.47, 12.85, 4.71], [12.86, 9.53, 4.2], [2.96, 0.28, 10.22], [7.34, 1.98, 9.39], [11.18, 0.43, 0.16], [3.26, 11.32, 1.53], [14.24, 6.53, 1.99], [0.09, 14.08, 7.7], [7.6, 13.58, 5.31], [8.78, 13.24, 9.91], [14.53, 10.69, 2.66], [2.21, 10.59, 3.68]], "Sb": [[1.22, 12.9, 10.56], [11.66, 9.01, 0.11], [4.76, 3.2, 12.38], [13.02, 6.02, 9.92], [13.81, 14.47, 11.87], [8.88, 7.53, 2.45], [10.38, 4.32, 7.63], [5.11, 8.81, 7.73], [7.27, 1.58, 1.8], [9.95, 14.5, 11.93], [2.67, 1.28, 2.09], [0.8, 3.38, 9.15], [12.76, 13.48, 3.88], [2.64, 2.67, 6.97], [3.22, 10.84, 8.52], [0.72, 2.23, 4.82], [0.96, 9.65, 7.15], [10.99, 1.13, 4.27], [10.73, 9.8, 2.69], [3.59, 11.42, 11.43]], "Te": [[6.75, 10.0, 11.64], [0.07, 5.77, 12.2], [1.77, 12.4, 14.16], [4.64, 3.05, 1.16], [10.11, 2.88, 0.34], [5.55, 4.02, 9.45], [11.0, 7.59, 11.2], [3.53, 9.02, 0.28], [10.39, 5.48, 4.87], [7.85, 9.61, 0.75], [12.92, 2.53, 6.44], [6.73, 6.28, 6.41], [12.0, 11.36, 5.99], [6.45, 2.89, 5.57], [10.64, 13.56, 8.05], [14.49, 8.95, 0.57], [8.21, 12.75, 13.61], [2.54, 6.32, 8.79], [11.41, 2.13, 10.01], [1.39, 9.03, 11.41], [9.55, 14.15, 2.23], [5.43, 9.5, 4.13], [8.33, 2.22, 11.85], [11.83, 5.97, 1.15], [3.61, 5.93, 13.16], [6.2, 6.08, 1.58], [13.71, 0.5, 1.53], [2.93, 6.33, 3.99], [7.98, 5.61, 12.61], [12.13, 11.84, 13.88], [12.78, 10.98, 10.09], [1.03, 4.51, 1.1], [14.25, 6.03, 6.07]]}}, "density": {"method": "The volume that VASP's r²SCAN+rVV10 gave after the learned potential's quench.", "known_error": "It was about 4% under the measured density in 32 chalcogenide glasses and films.", "g_per_cm3": 5.54}, "thermal_conductivity": {"method": "Calculated by the harmonic theory of Allen and Feldman, in r²SCAN+rVV10 without spin, by our plane-wave PAW DFT code. That relaxed the cell's atoms again at its volume, to 0.003 eV/Å, and found its force constants by perturbation theory, at 300 eV and Γ. They were interpolated to 4×4×4 wavevectors. The long-ranged forces of the Born charges are left out in this cell, where the filled and empty levels at that k-point, which may be a defect's, lie within 0.5 eV, and the levels there are smeared by 0.05 eV. A mode's diffusivity sums its couplings to the others by the heat flux, and we gave that sum's delta function a Gaussian's standard deviation of 0.35 meV, which is four spacings of the lower half of the modes. The modes have Bose–Einstein statistics, and the structure is frozen at every temperature. Anharmonicity, the long free paths of sound waves, any electrons' heat and a film's interfaces are left out.", "known_error": "It usually reads low, and it failed its check on changes. For about 35 chalcogenide glasses and films at room temperature, it gave a median of about 0.75 of the measured value, and 0.6 to 1.15 for eight in ten. Most bulk selenides read about 0.7, as did Ge₂Sb₂Te₅, the best-measured film, while one laboratory's films and two Te-rich glasses mostly read high. It followed the changes among bulk Ge–Ga–Se glasses, but among like tellurides it did worse than assuming none. Other temperatures are unchecked, and many such glasses soften or crystallise below 600 K.", "at_300_k_w_per_m_k": 0.165, "along_x_y_and_z_at_300_k_w_per_m_k": [0.175, 0.165, 0.155], "by_temperature_w_per_m_k": {"100 K": 0.151, "150 K": 0.159, "200 K": 0.162, "250 K": 0.164, "300 K": 0.165, "400 K": 0.166, "500 K": 0.166, "600 K": 0.166}}, "run_times": ["r²SCAN+rVV10 relaxation, perturbation theory and Allen–Feldman sums in our DFT code (104 atoms): 1,085 s on 16 vCPUs (AMD EPYC)."]}